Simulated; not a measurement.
{"formula": "Sr2PaVS6", "space_group": "P2_1/c", "property": "effective masses", "method": {"name": "r²SCAN without spin–orbit coupling or phonons, as the bare bands' conductivity masses, averaged over each edge's carriers at 300 K", "program": "The DFT code and BoltzTraP2 26.3.1"}, "notes": ["A carrier's mass is the harmonic mean over directions.", "The distance to the next band is the least at one k-point, among the states within 0.1 eV of the edge.", "A density-of-states mass is that of one band with both spins which would hold as many carriers.", "Spin–orbit coupling splits a degenerate valence top, and can make the holes' density-of-states mass lighter.", "The moments are held in their order, which a real crystal may have lost at 300 K. Another order, even of nearly the same energy, can halve or double a heavy mass.", "In reality an actinide's 5f bands are much changed by spin–orbit coupling and by correlation, which are left out, so the figures for any edge that is made of them are only a rough guide.", "Coordinates of k are in the reciprocal axes of the conventional cell.", "The remaining notes are on the crystal's structure and ground state.", "Few compounds of Pa have been made, so a missing competing phase is likelier than usual.", "r²SCAN can choose the wrong magnetic order, or give one to a crystal that really has none."], "caution": "Some of these results are doubtful; see the notes after them.", "values": {"electron_mass_mₑ": 5.0, "electron_masses_by_direction_mₑ": {"at 8° from c": 4.0, "at 8° from the normal to the bc plane": 5.3, "along b": 6.0}, "electron_density_of_states_mass_mₑ": 7.8, "effective_density_of_conduction_states_at_300_K_per_cm3": 5.4e+20, "conduction_bottom_at": "near k = (0.04, 0.23, 0.29)", "distance_to_the_next_conduction_band_of_its_spin_eV": 0.0, "distance_to_the_conduction_bottom_of_the_other_spin_eV": 0.78, "hole_mass_mₑ": 2.5, "hole_masses_by_direction_mₑ": {"along b": 1.8, "at 2° from a": 2.3, "at 2° from the normal to the ab plane": 5.0}, "hole_density_of_states_mass_mₑ": 2.8, "effective_density_of_valence_states_at_300_K_per_cm3": 1.1e+20, "valence_top_at": "zone-boundary point k = (0.5, 0.5, −0.5)", "distance_to_the_next_valence_band_of_its_spin_eV": 0.0, "distance_to_the_valence_top_of_the_other_spin_eV": 0.87}, "structure": {"cell": {"a": 6.775, "b": 7.142, "c": 11.822, "beta": 124.23}, "sites": [["Sr", "4e", 0.2754, 0.0732, 0.7529], ["Pa", "2a", 0, 0, 0], ["V", "2d", 0.5, 0, 0.5], ["S", "4e", 0.1704, 0.0182, 0.2607], ["S", "4e", 0.2528, 0.6907, 0.0464], ["S", "4e", 0.3572, 0.207, 0.0478]], "relaxed_in": "r²SCAN", "starting_structure": "a calculated one from the Alexandria database"}, "ground_state": {"method": "r²SCAN", "program": "dft", "energy_above_hull_meV_per_atom": 3, "magnetic_order": "ferromagnetic"}, "notes_on_the_results": {"notes": ["Two bands of one spin meet at the valence top, to within 5 meV.", "HSE06 puts the conduction bottom at Γ, so the electrons' masses may differ from these.", "The gap of these bands, 0.41 eV, is well under HSE06's, 1.81, but HSE06 can overstate the gaps of such compounds, so either may be the nearer.", "The real crystal may be a metal, without these band edges.", "The remaining notes are on the crystal's structure and ground state.", "Without a U, the gap in r²SCAN of a compound with moments on an open d shell can be several times too narrow."], "on_the_method": {"known_error": "We have no test on magnets or on bands as narrow as its electrons', whose masses depend strongly on the functional, and whose real carriers often hop as small polarons."}}, "run_times": {"this_property": ["r²SCAN single point with band energies, 7 runs (20 atoms, 128 k-points, spin-polarised): from 54 s (bands at 1 k-point) to 3.3 min (bands at 320 k-points) on 16 vCPUs (Intel Xeon), summing to 13 min.", "BoltzTraP2, band interpolation and Boltzmann transport (20 atoms, 6 bands, 722 irreducible k-points): 26 s on 4 vCPUs (AMD EPYC).", "Together these used 3.5 vCPU-hours."]}}